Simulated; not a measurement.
{"formula": "Na4GeO4", "space_group": "P-1", "property": "point defect", "of": {"defect": "Ni on Ge's site"}, "method": {"name": "DD-RSH-CAM supercell at one k-point, with the atoms held where r²SCAN left them after a search in PBEsol, and corrected for its size", "program": "VASP 6.6.1, with our DFT code for the band gap and the permittivities, and pydefect 0.10.1 for the correction", "known_error": "Only four levels of V to Ni in semiconductors were checked, which were 0.5 eV from measured ones on average and up to 1.2."}, "notes": ["Charges from +2 to −4 were calculated, in a supercell of 72 atoms whose images lie 10.6 Å apart. There, at one mean-value k-point, away from Γ, VASP relaxed 35 defect structures with PBEsol, and then, with r²SCAN, the best at each charge that the defect held. A relaxation stops, often at its first step in the second functional, once it is predicted to gain under 4 meV more in the first or 8 meV in the second, and that gain is counted. One that runs out of steps may have up to 50 meV left. The size correction (after Kumagai and Oba) uses a static permittivity of 5.8 to 7.2 by axis.", "Where Ni has a partly filled d or f shell, its levels are less sure, since its structures and spins are r²SCAN's, and a hybrid too can misplace such a shell.", "Only the nearest neighbours are listed, so longer bonds may be left out.", "In our tests on nine oxides of Zn, Cd or main-group metals, DD-RSH-CAM's gap was always wider than the measured one, by 0.7 eV on average. So this gap may be too wide, and levels may lie nearer one edge or both than is given.", "The remaining notes are on the crystal's structure and ground state.", "The gap in r²SCAN is typically 20 to 30% too narrow, by our tests."], "caution": "Some of these results are doubtful; see the notes after them.", "values": {"host_band_gap_eV": 7.38, "stable_charges": [1, 0, -1, -2], "transition_levels": [{"charges": "+1/0", "above_valence_band_eV": 2.87, "below_conduction_band_eV": 4.52}, {"charges": "0/-1", "above_valence_band_eV": 3.5, "below_conduction_band_eV": 3.89}, {"charges": "-1/-2", "above_valence_band_eV": 6.54, "below_conduction_band_eV": 0.85}]}, "structure": {"cell": {"a": 5.664, "b": 5.673, "c": 8.563, "alpha": 81.3, "beta": 71.41, "gamma": 68.08}, "sites": [["Na", "2i", 0.0197, 0.2661, 0.4353], ["Na", "2i", 0.1065, 0.7288, 0.1792], ["Na", "2i", 0.2593, 0.2432, 0.013], ["Na", "2i", 0.4483, 0.2399, 0.6038], ["Ge", "2i", 0.343, 0.721, 0.755], ["O", "2i", 0.1401, 0.5305, 0.8047], ["O", "2i", 0.2042, 0.9741, 0.6239], ["O", "2i", 0.3373, 0.4702, 0.3613], ["O", "2i", 0.3518, 0.846, 0.9273]], "relaxed_in": "r²SCAN", "starting_structure": "a calculated one from the Materials Project"}, "ground_state": {"method": "r²SCAN", "program": "our DFT code", "energy_above_hull_meV_per_atom": 0, "magnetic_order": "none"}, "notes_on_the_results": {"notes": ["VASP then ran DD-RSH-CAM on six of the defect's structures and on the perfect cell, with the atoms held. Those are the states that were stable in r²SCAN or might become so, and the hybrid hasn't tested any other charge. The valence-band top is the perfect cell's highest level, moved by r²SCAN's step from its k-point to the true top, and the gap of 7.4 eV is DD-RSH-CAM's by our DFT code. DD-RSH-CAM's share of exact exchange falls from 100% at short range to 39% at long range, which is the inverse of the crystal's electronic permittivity, and is half way between at 0.4 Å.", "As the Fermi level rises through the gap, the defect's charge goes from +1 to 0, then −1, then −2. (+1/0) lies 2.87 eV above the valence-band top and 4.52 eV below the conduction-band bottom. (0/−1) lies 3.50 eV above the valence-band top and 3.89 eV below the conduction-band bottom. (−1/−2) lies 6.54 eV above the valence-band top and 0.85 eV below the conduction-band bottom.", "Counting from the valence-band top, the study from r²SCAN's energies, in HSE06's gap of 4.7 eV, has (+1/0) at 1.14 eV; (0/−1) at 2.67 eV. That puts (+1/0) 3.52 eV and (0/−1) 1.98 eV below HSE06's conduction-band bottom.", "At a charge of −2, with two unpaired electrons and 93% of the atoms' spin on one Ni, it has 4 O at 1.90 to 1.98 Å, where Ge had 4 O at 1.75 to 1.78 Å. At a charge of −1, with three unpaired electrons and 78% of the atoms' spin on one Ni, it has 4 O at 1.82 to 1.88 Å, where Ge had 4 O at 1.75 to 1.78 Å. At a charge of 0, with four unpaired electrons and 59% of the atoms' spin on one Ni, it has 4 O at 1.79 to 1.83 Å, where Ge had 4 O at 1.75 to 1.78 Å. At a charge of +1, with five unpaired electrons and 45% of the atoms' spin on one Ni, it has 4 O at 1.75 to 1.78 Å, where Ge had 4 O at 1.75 to 1.78 Å.", "In DD-RSH-CAM some of the charge is in a band at a charge of −4, so that state is left out.", "At a charge of 0, DD-RSH-CAM leaves a force of 4.1 eV/Å, net of any in the perfect cell, on an atom, so that state might gain up to some tenths of an eV by relaxing."]}, "run_times": {"this_property": ["Our DFT code, r²SCAN DFPT permittivity and Born charges with their ground state (18 atoms, 48 k-points, further k-points of its own for the field's response): 29 s on 16 vCPUs (AMD EPYC).", "Our DFT code, RPA@r²SCAN dielectric matrix at one q-point with its ground state (18 atoms, 4 k-points, 1,008 empty bands, 150 eV screening cutoff): 29 s on 16 vCPUs (AMD EPYC).", "Our DFT code, DD-RSH-CAM single point (18 atoms, 24 k-points): 71 s on 16 vCPUs (AMD EPYC).", "Our DFT code, DD-RSH-CAM's screened stand-in single point with band energies (18 atoms, 24 k-points, bands at 2 k-points): 78 s on 16 vCPUs (AMD EPYC).", "Our DFT code, r²SCAN single point (18 atoms, 48 k-points): 15 s on 4 vCPUs (AMD EPYC).", "Our DFT code, HSE06 single point with band energies (18 atoms, 24 k-points, bands at 2 k-points): 78 s on 16 vCPUs (AMD EPYC).", "Our DFT code, r²SCAN single point with band energies (18 atoms, 75 k-points, bands at 4 k-points): 7 s on 16 vCPUs (AMD EPYC).", "Our DFT code, r²SCAN DFPT Γ-point phonons, permittivity and Born charges with their ground state (18 atoms, 48 k-points, further k-points of its own for the field's response): 52 s on 16 vCPUs (AMD EPYC).", "pydefect, finite-size charge corrections, 44 runs: 2 to 4 s each on 4 vCPUs, summing to 1.9 min.", "Its runs, timed or not, include those on the perfect crystal, and the semilocal search for the defect's structures."]}}